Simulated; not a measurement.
{"material": "amorphous SiO₂/largely crystalline HfO₂ with an oxide layer of 50% Pb and 50% Ti", "family": "dipole layers between amorphous silica and largely crystalline hafnia", "design": {"dopant": "Ti", "codopant": "Pb", "share": 50}, "added_cations_1e14_per_cm2": {"Pb": 3.63, "Ti": 3.63}, "method": "Learned potentials made this structure. NEP89 quenched the two films, and PET-MAD relaxed them, and then, with every mass set to 25 u, melted the middle of the stack at 5000 K, held it at 3200 K for 4.5 ps, cooled it to 1400 K in 9 ps and then to 100 K, and relaxed it. r²SCAN at 500 eV (PAW, Γ point, dipole correction) then relaxed it for up to 12 steps, towards 0.12 eV/Å. Atoms tagged 0 stayed where the potentials put them, and those tagged 2 moved as one body. The undoped stacks' and crystalline oxides' values were calculated beforehand in the DFT code, with the same PAW files. A threshold shift is the vacuum step of a blank, which is the same stack with a layer of HfO₂, less this stack's.", "check_against_measurements": "This method missed its check: for six elements, differences between mean shifts were 0.32 V off, where 0.25 was allowed and predicting no change gives 0.44. That supports a large change's direction, and not its size. The other quantities are unchecked. No measured shift was compared for Pb. Measured with Ti alone, in other stacks: about +0.25 V for 1 nm of its oxide (Maeng et al., Applied Physics Letters 96, 082905, 2010).", "limits": "There is no silicon channel, gate metal or fixed charge, and the layer was put at the interface by hand. The potentials have no explicit long-range electrostatics. PET-MAD's energies favour large dipoles more than r²SCAN's do, so it probably exaggerates differences between layers. The slab's free faces can set its gap. The melt's height is fixed by an assumed volume for each oxide, which the added thickness mostly repeats.", "note": "This is one small glass. Its step scatters from glass to glass by 0.6 to 1.2 V, depending on the layer, so only the mean of many is a prediction. A state's shares are as the DFT code divides it among the atoms, and another division would give other shares.", "zero_of_the_shifts": "The blank only adds HfO₂ to HfO₂, which should shift nothing, yet its vacuum step lies 0.26 ± 0.05 V from that of the stack with no layer, for an unknown cause. So the zero of these shifts is unsure by about that much, and those from the blank were mostly more negative than the measured ones.", "threshold_shift_of_all_cells_V": {"mean": -0.456, "standard_error": 0.061, "cells": 127, "mean_from_the_stack_with_no_layer": -0.196}, "r2SCAN": {"vacuum_step_hafnia_less_silica_eV": -0.872, "slab_gap_eV": 3.399, "highest_filled_state_shares": {"O": 0.76, "Si": 0.01, "Hf": 0.01, "Ti": 0.02, "Pb": 0.19}, "lowest_empty_state_shares": {"O": 0.22, "Si": 0.01, "Hf": 0.04, "Ti": 0.69, "Pb": 0.04}, "threshold_shift_V": -0.494, "largest_force_left_eV_per_angstrom": 0.282, "dopants": {"Pb": {"effective_coordination_number": 4.26, "oxygen_bond_angstrom": 2.427, "share_of_its_oxygens_on_Si": 0.43, "share_of_its_oxygens_on_Hf": 0.57}, "Ti": {"effective_coordination_number": 4.07, "oxygen_bond_angstrom": 1.848, "share_of_its_oxygens_on_Si": 0.28, "share_of_its_oxygens_on_Hf": 0.61}}, "Si_O_Si_bridges": 42, "oxygens_on_one_Si": 12, "O_O_bonds": 0}, "structure_from_the_learned_potentials": {"cell_angstrom": [10.5, 10.5, 29.0], "elements": "O O O O O Si Si O Si Si Si Si O O O O O O Si O O O Si O Si Si O Si Si O O O O O O Si O O O O Si O O O O Si Si Si O O O Si Si Si O O O O O O O Si O O O Si O O Si Si O O Hf O O O Hf Hf O O O O Hf O O Hf O O Hf O Hf O O O Hf O O O O O Hf Hf O O O O O O O Hf O O O O O O O Hf Hf Hf Hf O O O O O Hf O O Hf Hf O O Hf Hf O O Hf Hf O Hf Hf O O O Ti O O O Pb Pb O Ti Ti O Pb Pb O O Ti O O O O", "tags": "00011101110100101100001110110011101000110001010010101100001001111000111112211211212111211122221112222112222221121112112221112222221211211211122111111111111111111111", "positions_angstrom": [[0.65, 7.372, 8.475], [7.923, 1.244, 8.704], [8.606, 9.774, 5.691], [0.078, 3.922, 11.863], [6.885, 5.934, 16.986], [7.936, 6.662, 9.877], [7.054, 9.508, 6.133], [6.541, 6.553, 10.69], [8.236, 2.814, 9.064], [5.341, 5.87, 11.609], [3.577, 5.791, 7.066], [0.294, 5.647, 14.598], [9.646, 9.429, 7.998], [1.666, 3.479, 5.139], [8.85, 8.036, 9.959], [0.365, 2.667, 7.237], [1.283, 5.969, 10.772], [9.064, 1.51, 15.169], [6.63, 6.561, 6.869], [2.725, 1.775, 6.76], [2.504, 6.864, 6.467], [7.392, 6.573, 8.313], [0.511, 2.961, 10.64], [0.742, 1.414, 11.093], [6.313, 2.961, 11.586], [6.426, 0.661, 8.441], [5.533, 0.345, 9.723], [10.413, 5.527, 11.592], [10.016, 9.482, 6.43], [9.395, 3.806, 5.366], [9.731, 2.922, 9.652], [9.059, 5.69, 10.639], [4.95, 10.118, 12.132], [0.58, 0.2, 6.247], [4.836, 2.21, 11.336], [1.262, 1.297, 7.25], [8.175, 3.65, 7.679], [7.003, 2.709, 5.44], [7.077, 3.249, 10.127], [3.928, 5.47, 10.845], [0.353, 3.848, 6.09], [1.536, 0.612, 8.679], [5.041, 6.431, 7.157], [3.01, 0.237, 10.71], [3.737, 4.37, 6.32], [6.017, 4.615, 16.68], [5.783, 1.675, 5.749], [3.136, 2.977, 5.755], [10.37, 6.224, 13.072], [4.432, 2.27, 5.022], [9.903, 9.334, 16.322], [7.929, 3.869, 6.092], [2.531, 5.144, 10.058], [1.484, 0.246, 10.231], [6.676, 9.743, 7.706], [6.801, 7.912, 5.964], [5.627, 1.62, 7.383], [6.175, 0.134, 5.307], [5.059, 7.009, 12.728], [0.434, 5.36, 6.707], [0.163, 8.031, 6.014], [10.219, 8.519, 9.203], [0.617, 9.361, 10.289], [5.929, 4.45, 12.157], [5.214, 4.104, 18.084], [0.928, 6.899, 6.92], [2.892, 5.455, 8.497], [7.207, 5.324, 5.982], [4.552, 0.649, 10.976], [10.124, 2.763, 15.28], [1.917, 3.596, 10.059], [7.048, 9.226, 13.487], [10.165, 2.563, 18.631], [1.516, 0.165, 21.965], [10.26, 8.27, 23.975], [3.197, 4.154, 19.672], [6.69, 7.758, 18.066], [3.263, 1.581, 22.449], [6.869, 3.217, 16.581], [8.42, 1.305, 18.324], [6.764, 0.212, 23.92], [3.2, 9.301, 20.126], [10.261, 6.83, 22.452], [1.518, 1.551, 18.437], [0.869, 1.886, 14.648], [8.476, 5.61, 19.852], [5.012, 7.944, 22.162], [3.444, 1.184, 16.522], [1.524, 0.002, 19.748], [6.808, 1.293, 20.353], [5.012, 9.418, 23.55], [8.523, 5.416, 21.966], [3.262, 0.212, 23.922], [8.509, 7.942, 22.164], [3.271, 9.685, 16.27], [3.299, 1.319, 20.21], [10.234, 1.25, 20.329], [6.758, 8.27, 23.978], [5.012, 2.696, 22.158], [6.764, 5.461, 23.921], [5.012, 4.167, 23.549], [4.951, 5.252, 19.869], [4.593, 9.309, 18.003], [10.265, 5.461, 23.925], [3.262, 5.462, 23.923], [3.263, 8.272, 23.976], [8.523, 0.164, 21.966], [1.515, 5.414, 21.966], [10.264, 0.21, 23.923], [10.491, 7.966, 17.682], [4.86, 4.992, 15.576], [8.513, 2.693, 22.163], [4.916, 6.745, 18.502], [7.139, 8.89, 16.558], [1.448, 6.638, 18.491], [1.512, 7.943, 22.165], [10.287, 6.381, 20.414], [3.204, 7.806, 18.707], [3.261, 6.832, 22.451], [6.76, 6.832, 22.452], [1.513, 9.417, 23.551], [0.584, 3.986, 19.652], [9.754, 9.767, 13.575], [9.954, 4.232, 14.611], [5.017, 0.169, 21.965], [10.264, 3.02, 23.973], [8.513, 9.416, 23.551], [6.761, 3.022, 23.974], [1.515, 2.693, 22.162], [1.515, 4.166, 23.55], [8.5, 10.453, 19.857], [3.265, 3.021, 23.975], [3.222, 6.565, 20.385], [3.334, 2.568, 18.334], [6.762, 1.583, 22.45], [10.186, 9.367, 19.328], [6.789, 6.655, 20.252], [8.516, 4.166, 23.55], [4.975, 10.476, 19.759], [6.836, 9.347, 19.492], [6.849, 2.75, 18.783], [10.264, 1.58, 22.449], [5.014, 5.417, 21.964], [1.822, 9.243, 17.909], [10.47, 6.654, 15.835], [1.51, 5.424, 19.985], [1.923, 5.363, 14.616], [8.622, 3.924, 18.784], [5.15, 1.547, 18.466], [8.26, 0.043, 12.024], [7.005, 0.842, 15.812], [6.608, 4.106, 20.216], [3.139, 5.566, 15.99], [5.321, 8.791, 13.295], [8.725, 7.184, 18.394], [3.0, 2.502, 14.789], [8.349, 7.874, 14.938], [1.77, 9.868, 15.012], [10.438, 3.073, 16.805], [0.06, 10.466, 14.955], [3.158, 7.31, 16.552], [7.196, 2.029, 12.536], [2.755, 3.97, 16.863], [4.587, 9.262, 14.843]]}, "structure_after_r2SCAN": {"cell_angstrom": [10.5, 10.5, 29.0], "elements": "O O O O O Si Si O Si Si Si Si O O O O O O Si O O O Si O Si Si O Si Si O O O O O O Si O O O O Si O O O O Si Si Si O O O Si Si Si O O O O O O O Si O O O Si O O Si Si O O Hf O O O Hf Hf O O O O Hf O O Hf O O Hf O Hf O O O Hf O O O O O Hf Hf O O O O O O O Hf O O O O O O O Hf Hf Hf Hf O O O O O Hf O O Hf Hf O O Hf Hf O O Hf Hf O Hf Hf O O O Ti O O O Pb Pb O Ti Ti O Pb Pb O O Ti O O O O", "tags": "00011101110100101100001110110011101000110001010010101100001001111000111112211211212111211122221112222112222221121112112221112222221211211211122111111111111111111111", "positions_angstrom": [[0.65, 7.372, 8.475], [7.923, 1.244, 8.704], [8.606, 9.774, 5.691], [0.055, 3.821, 11.778], [6.762, 5.295, 16.885], [7.924, 6.66, 9.866], [7.054, 9.508, 6.133], [6.52, 6.596, 10.671], [8.232, 2.808, 9.054], [5.314, 5.898, 11.565], [3.577, 5.791, 7.066], [0.196, 5.156, 14.469], [9.646, 9.429, 7.998], [1.666, 3.479, 5.139], [8.86, 8.01, 9.96], [0.365, 2.667, 7.237], [1.232, 5.908, 10.748], [8.909, 0.953, 14.472], [6.63, 6.561, 6.869], [2.725, 1.775, 6.76], [2.504, 6.864, 6.467], [7.392, 6.573, 8.313], [0.535, 2.897, 10.561], [0.766, 1.372, 11.067], [6.264, 3.005, 11.532], [6.426, 0.661, 8.441], [5.549, 0.326, 9.727], [10.36, 5.416, 11.526], [10.016, 9.482, 6.43], [9.395, 3.806, 5.366], [9.747, 2.87, 9.591], [9.015, 5.631, 10.588], [4.977, 10.215, 12.179], [0.58, 0.2, 6.247], [4.792, 2.255, 11.238], [1.262, 1.297, 7.25], [8.175, 3.65, 7.679], [7.003, 2.709, 5.44], [7.068, 3.275, 10.091], [3.888, 5.507, 10.834], [0.353, 3.848, 6.09], [1.536, 0.612, 8.679], [5.041, 6.431, 7.157], [3.04, 0.2, 10.687], [3.737, 4.37, 6.32], [5.859, 4.018, 16.505], [5.783, 1.675, 5.749], [3.136, 2.977, 5.755], [10.254, 5.951, 13.062], [4.432, 2.27, 5.022], [9.745, 8.81, 16.068], [7.929, 3.869, 6.092], [2.511, 5.125, 10.042], [1.51, 0.202, 10.218], [6.676, 9.743, 7.706], [6.801, 7.912, 5.964], [5.627, 1.62, 7.383], [6.175, 0.134, 5.307], [5.054, 7.025, 12.701], [0.434, 5.36, 6.707], [0.163, 8.031, 6.014], [10.216, 8.512, 9.204], [0.648, 9.326, 10.274], [5.9, 4.49, 12.104], [4.994, 3.538, 17.877], [0.928, 6.899, 6.92], [2.892, 5.455, 8.497], [7.207, 5.324, 5.982], [4.564, 0.67, 10.962], [9.98, 2.145, 14.876], [1.936, 3.562, 10.008], [7.06, 9.184, 13.544], [9.985, 1.92, 18.355], [1.318, -0.462, 21.754], [10.062, 7.643, 23.764], [3.052, 3.571, 19.53], [6.566, 7.126, 17.892], [3.065, 0.955, 22.238], [6.693, 2.624, 16.42], [8.207, 0.66, 18.102], [6.566, -0.415, 23.709], [3.009, 8.718, 19.941], [10.063, 6.203, 22.241], [1.342, 0.948, 18.229], [0.802, 1.325, 14.34], [8.282, 4.983, 19.633], [4.813, 7.318, 21.95], [3.215, 0.718, 16.343], [1.338, -0.585, 19.549], [6.618, 0.695, 20.142], [4.814, 8.791, 23.339], [8.325, 4.79, 21.755], [3.064, -0.414, 23.71], [8.311, 7.316, 21.953], [3.136, 9.229, 16.143], [3.09, 0.73, 20.017], [10.032, 0.684, 20.106], [6.56, 7.644, 23.767], [4.814, 2.069, 21.947], [6.566, 4.834, 23.71], [4.814, 3.541, 23.338], [4.779, 4.685, 19.655], [4.392, 8.803, 17.818], [10.067, 4.834, 23.714], [3.064, 4.836, 23.712], [3.065, 7.646, 23.765], [8.325, -0.462, 21.755], [1.316, 4.788, 21.755], [10.066, -0.416, 23.712], [10.32, 7.426, 17.481], [4.735, 4.444, 15.382], [8.314, 2.067, 21.952], [4.746, 6.206, 18.301], [7.001, 8.221, 16.35], [1.271, 6.122, 18.292], [1.314, 7.316, 21.954], [10.102, 5.705, 20.205], [3.03, 7.254, 18.507], [3.063, 6.206, 22.239], [6.562, 6.205, 22.241], [1.314, 8.791, 23.34], [0.538, 3.436, 19.104], [9.844, 9.082, 13.325], [9.923, 3.708, 14.415], [4.819, -0.458, 21.754], [10.066, 2.394, 23.762], [8.315, 8.79, 23.34], [6.562, 2.395, 23.763], [1.317, 2.066, 21.95], [1.317, 3.54, 23.339], [8.304, 9.854, 19.66], [3.066, 2.394, 23.764], [3.032, 5.98, 20.162], [3.12, 2.034, 18.165], [6.563, 0.957, 22.239], [9.998, 8.789, 19.131], [6.608, 6.058, 20.045], [8.318, 3.54, 23.339], [4.79, 9.917, 19.564], [6.654, 8.756, 19.272], [6.662, 2.158, 18.55], [10.066, 0.953, 22.238], [4.815, 4.791, 21.753], [1.636, 8.699, 17.708], [10.3, 6.098, 15.731], [1.331, 4.849, 19.754], [1.818, 4.9, 14.425], [8.484, 3.266, 18.638], [4.928, 1.0, 18.297], [8.337, 0.227, 12.237], [6.943, 0.053, 15.722], [6.439, 3.531, 19.971], [3.026, 5.055, 15.813], [5.337, 8.792, 13.243], [8.582, 6.599, 18.229], [2.921, 2.038, 14.59], [8.298, 7.401, 14.631], [1.744, 9.24, 14.762], [10.046, 2.178, 16.461], [0.054, 9.849, 14.673], [3.037, 6.803, 16.347], [7.098, 2.1, 12.518], [2.564, 3.471, 16.669], [4.649, 9.168, 14.825]]}, "run_times": ["melt and quench of 2 cells with the learned potential PET-MAD, 64 runs (164 atoms): 3,334 to 6,077 s each on 4 vCPUs (AMD EPYC).", "r²SCAN relaxation, 127 runs (164 atoms): 115 to 1,108 s each on 16 vCPUs (AMD EPYC, Intel Xeon).", "HSE06 single point, 4 runs (164 atoms): 477 to 693 s each on 16 vCPUs (AMD EPYC)."]}